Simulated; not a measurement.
{"formula": "CaZr4N6", "space_group": "Cmcm", "property": "orbital make-up of the electronic states", "method": {"name": "r²SCAN, with Löwdin's projections of the states", "program": "our DFT code", "known_error": "In our tests on 61 crystals, our DFT code and VASP agreed within 0.05 eV on a centre and 1 point on a share nine times in ten, but another choice of orbitals often changes a share by 10 to 60% of itself, and typically moves a centre by 0.1 eV, or by 0.3 for an early metal's d and 0.7 for a metal's p."}, "notes": ["Our DFT code projects the states on free atoms' orbitals, made orthogonal by Löwdin's method, and our own script averages over energy, so counts and shares are approximate.", "A shell's centre is the mean energy of the middle 80% of its filled states, over all its element's atoms, and its marks are the means around their 10% and 90% points. Its count includes its share of the bonds, so a formally empty shell has one too.", "What a shell has below the lowest energy that is counted, as in the 2s bands of N, O and F, is left out, so its count can be short.", "Energies are from the valence-band top, and states are counted down to −12 eV. A shell may have gaps between its marks, so its centre is a mean and needn't be a level. Weight in a distant band can pull a mark far out, and the centre too.", "The shares of the highest filled and the lowest empty state are means over any states that are degenerate with them. Those within 0.3 eV can differ, since a flatter band nearby can outweigh that state.", "The rest of the states lies in shells that aren't named, such as most elements' outer s, or in no orbital, as between the atoms. Most metals' empty p shells aren't projected on, so their neighbours' counts and shares take in part of that weight.", "The empty d shell of Ca is projected on for the shares, and not for the counts.", "The d shell of Ca is wide enough to take in part of the neighbours' states, so its weight in the filled states can be too high."], "values": {"filled_shells": {"Zr 4d": {"electrons_per_atom": 2.1, "centre_eV": -2.76, "lower_mark_eV": -4.1, "upper_mark_eV": -1.1}, "N 2p": {"electrons_per_atom": 4.2, "centre_eV": -2.13, "lower_mark_eV": -3.9, "upper_mark_eV": -0.6}}, "shares_within_0.3_eV_of_the_valence_band_top_percent": {"N 2p": 84, "Zr 4d": 10, "Ca 3d": 3, "the rest": 3}, "shares_within_0.3_eV_of_the_conduction_band_bottom_percent": {"Zr 4d": 59, "N 2p": 35, "Ca 3d": 2, "the rest": 3}, "shares_of_the_highest_filled_state_percent": {"N 2p": 93, "Zr 4d": 3, "Ca 3d": 1, "the rest": 3}, "shares_of_the_lowest_empty_state_percent": {"Zr 4d": 55, "N 2p": 37, "Ca 3d": 5, "the rest": 3}}, "structure": {"cell": {"a": 3.218, "b": 10.722, "c": 16.601}, "sites": [["Ca", "4c", 0, 0.154, 0.25], ["Zr", "8f", 0, 0.1022, 0.6411], ["Zr", "8f", 0, 0.3679, 0.5486], ["N", "4a", 0, 0, 0], ["N", "4c", 0, 0.8141, 0.25], ["N", "8f", 0, 0.2657, 0.0795], ["N", "8f", 0, 0.4726, 0.6546]], "relaxed_in": "r²SCAN", "starting_structure": "a calculated one from the Alexandria database"}, "ground_state": {"method": "r²SCAN", "program": "our DFT code", "energy_above_hull_meV_per_atom": 0, "magnetic_order": "none"}, "notes_on_the_results": {"notes": ["The remaining notes are on the crystal's structure and ground state.", "At its size, the gap in r²SCAN is typically 20 to 40% too narrow, by our tests, and can be under half the real one."]}, "run_times": {"this_property": ["Our DFT code, r²SCAN single point with density of states, 2 runs (22 atoms, 192 k-points, 1,296-point k-mesh for the density of states): 64 to 89 s each on 16 vCPUs (AMD EPYC).", "Of these, the runs added for the analysis of the shells (methods run: r²SCAN) used 17 vCPU-minutes.", "Of these, the runs added for the analysis of the band edges (methods run: r²SCAN) used 24 vCPU-minutes.", "A calculation may also rest on runs that weren't added for it."]}}